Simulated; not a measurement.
{"formula": "Ba2Cu3AmO6", "space_group": "P4/mmm", "property": "electric field gradients and quadrupole couplings", "method": {"name": "r²SCAN+U (U = 3 eV on Cu)", "program": "dft", "known_error": "In our tests on 74 crystals, none a known magnet or with a U, 83 quadrupole couplings lay typically 10% from the measured ones, but small ones can be far off, and in four salts with nearly degenerate d orbitals Fe's Mössbauer splittings were mostly 1.6 to 3 times too large."}, "notes": ["The gradients are for atoms at rest. Vzz is the tensor's principal value of largest size. A coupling is the size of eQVzz/h, for the isotope's tabulated quadrupole moment Q (Stone, IAEA, INDC(NDS)-0833, 2021). A site's number counts its element's sites in the structure's order.", "Spin–orbit coupling is left out, which can move the gradients at and beside Am. In our tests it moved some heavy elements' by next to nothing, and Bi's in Bi₂Se₃ by over half.", "The gradients are those of the magnetic state, whose order, uneven filling of the orbitals or slight distortion can give a site a gradient or an asymmetry that the structure's symmetry forbids. Where it makes a site's atoms differ, the largest is given. An NQR line leaves out the hyperfine field of that order, which would split it.", "The remaining notes are on the crystal's structure and ground state.", "Nearly all the compounds of Am from which the hull is built are copies of like elements' compounds, so a missing competing phase is likelier than usual.", "A partly filled 5f shell has several states in r²SCAN, and a calculation can end in one that is up to 0.1 eV per atom above the lowest, with another gap and another ranking of the magnetic orders. In our tests against measurement, r²SCAN bound trivalent americium too weakly, by about 0.8 eV for each Am atom, and tetravalent by 0.4. So it can make americium divalent where it really isn't.", "The ground state's moments on americium are the spins alone, without the orbital moments that spin–orbit coupling brings. In trivalent americium, the usual kind, the orbital moment cancels the spin, so americium may really have no moment.", "r²SCAN puts the filled 5f levels of americium too high and the empty ones too low, so the real gap may be much wider than r²SCAN's, as it was by 1.5 to 2 eV in our tests of three dioxides.", "With spin–orbit coupling a gap in r²SCAN+U is usually too narrow, so it needn't be nearer the real one than the gap without.", "r²SCAN+U can choose the wrong magnetic order, or give one to a crystal that really has none."], "caution": "The crystal's structure or ground state is in some doubt; see the notes after the results.", "values": {"sites": {"Ba": {"Vzz_1e21_V_per_m2": 14.2, "asymmetry": 0.01, "isotope": "137Ba", "quadrupole_coupling_size_MHz": 81.1, "highest_NQR_line_MHz": 40.6}, "Cu1": {"Vzz_1e21_V_per_m2": -12.2, "asymmetry": 0.0, "Vzz_axis": "along c (towards a neighbouring O)", "isotope": "63Cu", "quadrupole_coupling_size_MHz": 65.1, "highest_NQR_line_MHz": 32.6}, "Cu2": {"Vzz_1e21_V_per_m2": -8.16, "asymmetry": 0.02, "Vzz_axis": "along c", "isotope": "63Cu", "quadrupole_coupling_size_MHz": 43.4, "highest_NQR_line_MHz": 21.7}, "Am": {"Vzz_1e21_V_per_m2": null}, "O1": {"Vzz_1e21_V_per_m2": 7.44, "asymmetry": 0.0, "isotope": "17O", "quadrupole_coupling_size_MHz": 4.6, "highest_NQR_line_MHz": 1.38}, "O2": {"Vzz_1e21_V_per_m2": 9.18, "asymmetry": 0.23, "isotope": "17O", "quadrupole_coupling_size_MHz": 5.68, "highest_NQR_line_MHz": 1.69}}}, "structure": {"cell": {"a": 3.889, "c": 11.89}, "sites": [["Ba", "2g", 0, 0, 0.1928], ["Cu", "1c", 0.5, 0.5, 0], ["Cu", "2h", 0.5, 0.5, 0.358], ["Am", "1b", 0, 0, 0.5], ["O", "2h", 0.5, 0.5, 0.1523], ["O", "4i", 0, 0.5, 0.3748]], "relaxed_in": "r²SCAN+U (U = 3 eV on Cu)", "starting_structure": "a guess, made by putting other elements into another crystal's structure, with its cell estimated from like compounds, by learned potentials and a fit to DFT's volumes"}, "ground_state": {"method": "r²SCAN+U", "program": "dft", "energy_above_hull_meV_per_atom": 35, "magnetic_order": "antiferromagnetic"}, "notes_on_the_results": {"notes": ["In 10²¹ V/m², Vzz comes out as −17.4 (asymmetry 0.22) at Am. That isn't given as a value, since the f shell may be partly filled, and this calculation can't be relied on for which of its orbitals are filled.", "By Löwdin's projections, Cu1's d orbitals hold 9.64 electrons, and dxy + dx²−y² − (dxz + dyz)/2 − dz² is +0.30, with z along the axis of Vzz; Cu2's d orbitals hold 9.36 electrons, and dxy + dx²−y² − (dxz + dyz)/2 − dz² is −0.51, with z along the axis of Vzz. These counts move charge from anions to cations, so they compare only between sites with like neighbours, and to about 0.03 electron. A positive imbalance makes Vzz more positive, but uneven p orbitals, which aren't counted, often outweigh it.", "The remaining notes are on the crystal's structure and ground state.", "The electrons with a U may settle in several states, and this is the lowest that a search found in this cell."]}, "run_times": {"this_property": ["r²SCAN+U single point with electric field gradients (24 atoms, 100 k-points, spin-polarised): 61 s on 16 vCPUs (Intel Xeon).", "r²SCAN+U single point (24 atoms, 100 k-points, spin-polarised): 94 s on 16 vCPUs (Intel Xeon).", "Together these used 41 vCPU-minutes."]}}